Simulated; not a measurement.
{"formula": "Th(SeO3)2", "space_group": "P2_1/c", "property": "band gap", "method": {"name": "HSE06, without phonons or spin–orbit coupling, but for the values that name the coupling", "program": "dft", "known_error": "In our tests on crystals other than halides to which it gave 4 to 6 eV, HSE06 missed 14 measured band gaps by 0.4 eV on average, nearly always too narrow, and 28 edges of absorption by as much, either way."}, "notes": ["HSE06's band edges were sought on its k-mesh, at points where the ground state's bands lie at or near their edges, and where its own levels pointed to a narrower gap. So a place that symmetry doesn't fix is usually taken from those bands, and is only rough.", "The change that spin–orbit coupling makes to the gap is from HSE06 made self-consistent with it.", "Coordinates of k are in the reciprocal axes of the conventional cell."], "values": {"band_gap_eV": 5.56, "gap_type": "indirect", "valence_top_at": "zone-boundary point k = (0.5, 0, 0)", "conduction_bottom_at": "Γ", "least_direct_gap_eV": 5.67, "least_direct_gap_at": "near k = (0.33, 0, 0.17)", "band_gap_with_spin_orbit_eV": 5.53, "least_direct_gap_with_spin_orbit_eV": 5.64}, "structure": {"cell": {"a": 7.206, "b": 10.872, "c": 8.734, "beta": 125.11}, "sites": [["Th", "4e", 0.245, 0.0983, 0.4843], ["Se", "4e", 0.1946, 0.7145, 0.9321], ["Se", "4e", 0.2884, 0.0673, 0.0663], ["O", "4e", 0.0122, 0.6022, 0.916], ["O", "4e", 0.06, 0.7425, 0.208], ["O", "4e", 0.1666, 0.0903, 0.1841], ["O", "4e", 0.3827, 0.6056, 0.9545], ["O", "4e", 0.4083, 0.2085, 0.0987], ["O", "4e", 0.4766, 0.0194, 0.7863]], "relaxed_in": "r²SCAN", "starting_structure": "a calculated one from the Materials Project"}, "ground_state": {"method": "r²SCAN", "program": "dft", "energy_above_hull_meV_per_atom": 0, "band_gap_eV": 4.54, "band_gap_with_spin_orbit_eV": 4.51, "magnetic_order": "none"}, "run_times": {"this_property": ["HSE06 single point with band energies, 2 runs (36 atoms): 29 s (8 k-points, bands at 1 k-point) and 57 s (12 k-points, bands at 8 k-points) on 16 vCPUs (AMD EPYC).", "HSE06+SOC single point with band energies (36 atoms, 8 k-points, bands at 1 k-point): 2.6 min on 32 vCPUs (AMD EPYC).", "Together these used 1.8 vCPU-hours."]}}